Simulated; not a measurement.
{"formula": "Ba2Pt4Ge3Sb", "space_group": "P-4m2", "property": "electric field gradients and quadrupole couplings", "method": {"name": "r²SCAN", "program": "dft", "known_error": "These runs use's own PAW data, which differ from the ground state's."}, "notes": ["The gradients are for atoms at rest. Vzz is the tensor's principal value of largest size. A coupling is the size of eQVzz/h, for the isotope's tabulated quadrupole moment Q (Stone, IAEA, INDC(NDS)-0833, 2021). A site's number counts its element's sites in the structure's order.", "Spin–orbit coupling is left out, which can move the gradients at and beside Pt and Sb. In our tests it moved some heavy elements' by next to nothing, and Bi's in Bi₂Se₃ by over half."], "caution": "Some of these results are doubtful; see the notes after them.", "values": {"sites": {"Ba": {"Vzz_1e21_V_per_m2": 1.45, "asymmetry": 0.74, "isotope": "137Ba", "quadrupole_coupling_size_MHz": 8.25, "highest_NQR_line_MHz": 4.49}, "Pt1": {"Vzz_1e21_V_per_m2": 20.6, "asymmetry": 0.0, "Vzz_axis": "along c"}, "Pt2": {"Vzz_1e21_V_per_m2": 20.9, "asymmetry": 0.0, "Vzz_axis": "along c"}, "Pt3": {"Vzz_1e21_V_per_m2": 8.31, "asymmetry": 0.02, "Vzz_axis": "at right angles to c"}, "Ge1": {"Vzz_1e21_V_per_m2": -10.4, "asymmetry": 0.0, "isotope": "73Ge", "quadrupole_coupling_size_MHz": 49.1, "highest_NQR_line_MHz": 8.18}, "Ge2": {"Vzz_1e21_V_per_m2": -3.48, "asymmetry": 0.11, "isotope": "73Ge", "quadrupole_coupling_size_MHz": 16.5, "highest_NQR_line_MHz": 2.75}, "Sb": {"Vzz_1e21_V_per_m2": -17.9, "asymmetry": 0.0, "isotope": "121Sb", "quadrupole_coupling_size_MHz": 235, "highest_NQR_line_MHz": 70.5}}}, "structure": {"cell": {"a": 4.64, "c": 10.106}, "sites": [["Ba", "2g", 0, 0.5, 0.2476], ["Pt", "1a", 0, 0, 0], ["Pt", "1b", 0.5, 0.5, 0], ["Pt", "2g", 0, 0.5, 0.6297], ["Ge", "1c", 0.5, 0.5, 0.5], ["Ge", "2g", 0, 0.5, 0.8871], ["Sb", "1d", 0, 0, 0.5]], "relaxed_in": "r²SCAN", "starting_structure": "a calculated one from the Alexandria database"}, "ground_state": {"method": "r²SCAN", "program": "dft", "energy_above_hull_meV_per_atom": 52, "magnetic_order": "none"}, "notes_on_the_results": {"notes": ["By Löwdin's projections in the DFT code, Pt1's d orbitals hold 9.04 electrons, and dxy + dx²−y² − (dxz + dyz)/2 − dz² is −0.10, with z along the axis of Vzz; Pt2's d orbitals hold 9.04 electrons, and dxy + dx²−y² − (dxz + dyz)/2 − dz² is −0.10, with z along the axis of Vzz; Pt3's d orbitals hold 9.01 electrons, and dxy + dx²−y² − (dxz + dyz)/2 − dz² is +0.04, with z along the axis of Vzz. These counts move charge from anions to cations, so they compare only between sites with like neighbours, and to about 0.03 electron. A positive imbalance makes Vzz more positive, but uneven p orbitals, which aren't counted, often outweigh it.", "The gradient at Pt1, Pt2 and Pt3 is what is left of large parts that cancel.", "At Ba, Ge1, Ge2 and Sb, a coarser mesh of k-points may change the gradient by up to a quarter, or by 0.04 × 10²¹ V/m² where it is small.", "We haven't compared a gradient at Pt1, Pt2 and Pt3 with measurement, so the known error doesn't cover it."]}, "run_times": {"this_property": ["r²SCAN single point with electric field gradients (10 atoms, 1,800 k-points): 71 s on 4 vCPUs (Intel Xeon).", "r²SCAN single point with electric field gradients on a coarser k-mesh as a check (10 atoms, 968 k-points): 36 s on 4 vCPUs (Intel Xeon).", "r²SCAN single point (10 atoms, 432 k-points): 69 s on 4 vCPUs (Intel Xeon).", "Together these used 12 vCPU-minutes."]}}